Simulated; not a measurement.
{"film": "organosilicate glass (SiCOH) with one methyl group to three Si", "gas": "NH₃", "bond": "Si–CH₃", "reaction": "Si–CH₃ + NH₃ → Si–NH₂ + CH₄", "method": "Plane-wave PAW DFT in VASP 6.6.1, at Γ, in fixed periodic cells with one molecule and no spin. The learned potential PET-MAD, with D3(BJ), proposed paths from each bond's roomiest sides, chose the bonds that DFT repeats, and chose the optimiser's steps. r²SCAN+rVV10 converged every minimum and saddle on its own forces at 400 eV, and relaxed down both sides of each saddle. Vibrations, and the energies that an outcome or a doubt quotes, are also at those settings. The other energies are single points at those structures, at 600 eV and with harder PAW datasets for most non-metals, in r²SCAN+rVV10, r²SCAN, rev-vdW-DF2 and PBE0-D3(BJ), of which the last three may prefer other structures. The top and the products were also tried as a triplet and with opposed spins, in r²SCAN+rVV10.", "cells": "The film is modelled by 5 periodic cells, with no surface, which were chosen from 12 for a low energy and a wide gap. Each was built from chosen groups, with no dangling bond, by Wooten, Winer and Weaire's bond switching on our own rough springs, at a chosen 1.72 g/cm³, so its chemistry is assumed, and a deposited film has more defects. The learned potential PET-MAD-S 1.6 then relaxed each, with or without a brief anneal, and kept whichever of 60 or more local disturbances lowered it, and r²SCAN+rVV10 relaxed it to zero stress. This record uses 3 of them, with their atoms relaxed again in VASP.", "atoms_in_a_cell": {"Si": 30, "C": 10, "O": 55, "H": 30}, "check_against_measurements": "These reactions missed our check against the literature, which is thin, and covers only H₂O and H₂ at Si–O, Ge–O, Si–Si and Si–N. With zero-point energies, r²SCAN+rVV10's lowest energies of reaction were 0.5 to 1.6 eV under four measured enthalpies, in silica, a sodium silicate and amorphous silicon, with one sign right. That mean error of 1.1 eV, or 530% of their size, misses both our first mark of 35% and the looser 0.3 eV that replaced it. Looking afterwards, we found each measured value between our lowest and typical ones, so these quickly made cells' most strained bonds are probably weaker than those that such measurements see. Only two of three measured orders were right, as H₂ came out harder to free from silicon than from its nitride. Two barriers met their mark of 25% on average, which says little: H₂'s release from silicon was 36% too high, and SiO₂'s typical barrier for H₂O matched a value that a model only extrapolates from the growth of cracks.", "known_errors": "In 14 such reactions of small molecules, all four functionals put the top too low against CCSD(T), by 0.16 to 0.23 eV on average (12 to 18%). So their agreement doesn't bound the error, and a rate may be 10³ to 10⁴ times too high at 25 °C, though tunnelling would raise the true one. Their energies of reaction were 0.03 to 0.05 eV off (4 to 8%). At 26 bonds in films, none of them a sulphide or selenide, our second DFT code agreed in r²SCAN+rVV10 to about 0.01 eV (1 to 2%). So did a 2×2×2 mesh, but for In₂O₃ and silicon's Si–Si, where it was 0.05 to 0.08 eV higher (3 to 13%). The search can miss the molecule's lowest pose near a bond, which leaves a barrier too low. The rest is by the learned potential. In a cell twice as wide, tops moved by 0.05 eV on average (3%) and products by 0.08 eV (13%), mostly down. The choice of random bonds leaves a typical value unsure by about 0.2 eV (11% of a top, and 27% of an energy of reaction), and a lowest value depends on these cells' few most strained bonds. In eight cases of silicon's compounds with no metal, a search with twice the effort moved no lowest or median top or energy of reaction by over 0.07 eV (7% of their mean size).", "definitions": "The molecule H–Y splits across one of the film's bonds M–X, to give M–Y and X–H. Here M is Si, X is C, and Y is the molecule's N. Energies over the free gas include the strain of making room in a cell of fixed volume, which a surface would spare, and which can outweigh the bonds' own energies in a dense film or for a large molecule. The molecule reacts alone, inside the film. A second molecule, a surface, a charge or a radical can lower the barrier greatly. Other reactions, as where H goes to an atom that isn't bonded to M, weren't searched, and may be easier or end lower. These products too may lie lower once they have moved further apart. The top is the path's highest saddle, and the barrier counts from the lowest minimum found before it, which is usually the intact molecule near the bond or bound to M. Its way through the film to that minimum isn't included, and may be the slower step. The potential also proposed other forms of the molecule and of the products near the path's two ends, and the ways between those and the path weren't followed. The energy of reaction is that of the products' lowest form found, with the molecule that leaves taken to the gas. Where the film relaxed lower once the gas was taken away, energies count from that. Rates are for one bond, by harmonic transition-state theory, with no tunnelling or back reaction. Only the molecule, M, X and X's own H vibrate, none more softly than 60 cm⁻¹. A prefactor goes with the barrier as given, and so holds the zero-point term. The rate at 1 bar is the rate once there times the chance that a molecule is there, in equilibrium with an ideal gas, and free energies have each gas at 1 bar. The film needn't last at these temperatures.", "search": "The cells have 30 such bonds. The potential searched 24 at random, and 6 more whose tops or products were their cell's lowest in a quicker look at the rest. At the random ones it found a saddle at 24. Those counts aren't DFT's.", "summary_eV": {"the lowest top over the free gas": {"r²SCAN+rVV10": 1.83, "r²SCAN": 2.04, "rev-vdW-DF2": 1.88, "PBE0-D3(BJ)": 1.89}, "the barrier at the bond with the lowest top": {"r²SCAN+rVV10": 1.9, "r²SCAN": 1.87, "rev-vdW-DF2": 1.91, "PBE0-D3(BJ)": 1.88}, "the lowest energy of reaction": {"r²SCAN+rVV10": -0.86, "r²SCAN": -0.89, "rev-vdW-DF2": -0.8, "PBE0-D3(BJ)": -0.79}, "a typical top over the free gas": {"r²SCAN+rVV10": 2.1, "r²SCAN": 2.31, "rev-vdW-DF2": 2.04, "PBE0-D3(BJ)": 2.17, "note": "It's over 3 bonds."}, "a typical barrier": {"r²SCAN+rVV10": 2.46, "r²SCAN": 2.48, "rev-vdW-DF2": 2.35, "PBE0-D3(BJ)": 2.51, "note": "It's over 3 bonds."}, "a typical energy of reaction": {"r²SCAN+rVV10": -0.67, "r²SCAN": -0.7, "rev-vdW-DF2": -0.61, "PBE0-D3(BJ)": -0.6, "note": "It's over 3 bonds."}}, "methods_agree_on": {"the sign of the lowest energy of reaction": true, "the sign of a typical energy of reaction": true, "the order of the bonds' tops": true, "the order of their energies of reaction": true}, "bonds": [{"cell": 1, "atoms_M_and_X": [20, 34], "chosen_for": "being typical", "outcome": "The path has one saddle.", "over_the_free_gas_and_the_bare_film_eV": {"before the top": {"r²SCAN+rVV10": -0.38, "r²SCAN": -0.22, "rev-vdW-DF2": -0.37, "PBE0-D3(BJ)": -0.39}, "top": {"r²SCAN+rVV10": 2.09, "r²SCAN": 2.29, "rev-vdW-DF2": 2.03, "PBE0-D3(BJ)": 2.15}, "products": {"r²SCAN+rVV10": -0.66, "r²SCAN": -0.69, "rev-vdW-DF2": -0.59, "PBE0-D3(BJ)": -0.59}}, "barrier_eV": {"r²SCAN+rVV10": 2.47, "r²SCAN": 2.51, "rev-vdW-DF2": 2.4, "PBE0-D3(BJ)": 2.54}, "r²SCAN+rVV10": {"zero-point_energies_to_add_eV": {"before the top": 0.04, "top": -0.05, "products": -0.02}, "top's_imaginary_wavenumber_with_the_rest_of_the_film_held_per_cm": 1286, "bare_film": {"M's_neighbours_Å": "O 1.62, O 1.63, O 1.64, C 1.83", "X's_neighbours_Å": "H 1.09, H 1.10, H 1.10, Si 1.83", "angles_at_X_from_M_degrees": [110, 111, 111], "distances_Å": {"M–X": 1.83}, "Bader_charges": {"M": 3.15, "X": -0.8}, "gap_at_Γ_eV": {"r²SCAN+rVV10": 6.2, "PBE0-D3(BJ)": 8.0}}, "before the top": {"distances_Å": {"M–X": 1.83, "M–Y": 4.33, "Y–H": 1.02, "X–H": 4.63}, "Bader_charges": {"M": 3.15, "X": -0.81, "Y": -1.19, "H": 0.39}, "Y's_neighbours_Å": "H 1.02, H 1.02, H 1.02", "gap_at_Γ_eV": {"r²SCAN+rVV10": 4.95, "PBE0-D3(BJ)": 6.83}}, "top": {"distances_Å": {"M–X": 2.24, "M–Y": 1.87, "Y–H": 1.35, "X–H": 1.34}, "Bader_charges": {"M": 3.18, "X": -0.6, "Y": -1.49, "H": 0.38}, "gap_at_Γ_eV": {"r²SCAN+rVV10": 4.95, "PBE0-D3(BJ)": 6.63}}, "products": {"distances_Å": {"M–Y": 1.69}, "Bader_charges": {"M": 3.23, "Y": -1.66}, "Y's_neighbours_Å": "H 1.01, H 1.01, Si 1.69", "gap_at_Γ_eV": {"r²SCAN+rVV10": 5.11, "PBE0-D3(BJ)": 6.92}}, "atoms_about_M_at_the_top_Å": "Si(M) 0.00 0.00 0.00; O -0.60 -0.01 -1.53; O 1.42 0.81 0.25; O 0.61 -1.57 -0.05; H(H) -1.00 0.47 1.49; N(Y) -1.00 1.46 0.59; C(X) -0.97 -0.83 1.84; H -0.51 2.36 0.60; H -1.92 1.57 0.16; H -1.57 -1.55 1.28; H -0.10 -1.33 2.27; Si 2.73 0.49 1.12; H -1.59 -0.49 2.68; H -3.09 1.12 3.22; H -2.07 -3.10 2.87", "rates": {"25 °C": {"log10_prefactor_per_s": 12.7, "log10_rate_once_there_per_s": -29.1, "log10_rate_at_1_bar_per_s": -29.4, "its_range_over_the_methods": [-32.5, -28.3], "free_energy_of_reaction_eV": -0.65}, "400 °C": {"log10_prefactor_per_s": 11.5, "log10_rate_once_there_per_s": -7.0, "log10_rate_at_1_bar_per_s": -10.0, "its_range_over_the_methods": [-11.5, -9.6], "free_energy_of_reaction_eV": -0.64}, "900 °C": {"log10_prefactor_per_s": 11.1, "log10_rate_once_there_per_s": 0.5, "log10_rate_at_1_bar_per_s": -3.3, "its_range_over_the_methods": [-4.1, -3.0], "free_energy_of_reaction_eV": -0.62}}}}, {"cell": 1, "atoms_M_and_X": [30, 33], "chosen_for": "a low top", "outcome": "The path has one saddle.", "over_the_free_gas_and_the_bare_film_eV": {"before the top": {"r²SCAN+rVV10": 0.06, "r²SCAN": 0.29, "rev-vdW-DF2": 0.16, "PBE0-D3(BJ)": 0.09}, "top": {"r²SCAN+rVV10": 1.91, "r²SCAN": 2.12, "rev-vdW-DF2": 1.88, "PBE0-D3(BJ)": 1.98}, "products": {"r²SCAN+rVV10": -0.8, "r²SCAN": -0.84, "rev-vdW-DF2": -0.73, "PBE0-D3(BJ)": -0.72}}, "barrier_eV": {"r²SCAN+rVV10": 1.85, "r²SCAN": 1.83, "rev-vdW-DF2": 1.72, "PBE0-D3(BJ)": 1.89}, "r²SCAN+rVV10": {"zero-point_energies_to_add_eV": {"before the top": 0.16, "top": -0.04, "products": -0.01}, "top's_imaginary_wavenumber_with_the_rest_of_the_film_held_per_cm": 1377, "bare_film": {"M's_neighbours_Å": "O 1.63, O 1.63, O 1.63, C 1.83", "X's_neighbours_Å": "H 1.09, H 1.09, H 1.10, Si 1.83", "angles_at_X_from_M_degrees": [110, 111, 112], "distances_Å": {"M–X": 1.83}, "Bader_charges": {"M": 3.15, "X": -0.73}, "gap_at_Γ_eV": {"r²SCAN+rVV10": 6.2, "PBE0-D3(BJ)": 8.0}}, "before the top": {"distances_Å": {"M–X": 1.88, "M–Y": 2.04, "Y–H": 1.02, "X–H": 2.69}, "Bader_charges": {"M": 3.15, "X": -0.66, "Y": -1.3, "H": 0.44}, "Y's_neighbours_Å": "H 1.02, H 1.02, H 1.02, Si 2.04", "gap_at_Γ_eV": {"r²SCAN+rVV10": 5.37, "PBE0-D3(BJ)": 7.13}}, "top": {"distances_Å": {"M–X": 2.3, "M–Y": 1.81, "Y–H": 1.23, "X–H": 1.47}, "Bader_charges": {"M": 3.18, "X": -0.54, "Y": -1.52, "H": 0.44}, "gap_at_Γ_eV": {"r²SCAN+rVV10": 4.21, "PBE0-D3(BJ)": 5.83}}, "products": {"distances_Å": {"M–Y": 1.68}, "Bader_charges": {"M": 3.23, "Y": -1.63}, "Y's_neighbours_Å": "H 1.01, H 1.01, Si 1.68", "gap_at_Γ_eV": {"r²SCAN+rVV10": 4.98, "PBE0-D3(BJ)": 6.77}}, "atoms_about_M_at_the_top_Å": "Si(M) 0.00 0.00 0.00; O 0.89 -0.55 -1.25; O 0.82 -0.20 1.42; O 0.16 1.68 -0.09; N(Y) -1.69 0.00 -0.67; H(H) -1.45 -1.19 -0.43; C(X) -0.74 -2.14 0.44; H -1.82 0.55 -1.52; H -2.43 0.25 -0.02; H 0.25 -2.58 0.29; H -0.98 -2.13 1.50; Si 2.36 0.07 1.81; H -1.45 -2.84 -0.03; H 0.98 -3.81 2.06; O -4.37 -0.92 -1.37", "rates": {"25 °C": {"log10_prefactor_per_s": 16.1, "log10_rate_once_there_per_s": -15.2, "log10_rate_at_1_bar_per_s": -26.7, "its_range_over_the_methods": [-30.2, -26.2], "free_energy_of_reaction_eV": -0.79}, "400 °C": {"log10_prefactor_per_s": 14.5, "log10_rate_once_there_per_s": 0.7, "log10_rate_at_1_bar_per_s": -9.1, "its_range_over_the_methods": [-10.7, -8.9], "free_energy_of_reaction_eV": -0.75}, "900 °C": {"log10_prefactor_per_s": 14.1, "log10_rate_once_there_per_s": 6.1, "log10_rate_at_1_bar_per_s": -2.9, "its_range_over_the_methods": [-3.8, -2.8], "free_energy_of_reaction_eV": -0.71}}}}, {"cell": 2, "atoms_M_and_X": [10, 37], "chosen_for": "being typical", "outcome": "The path has one saddle.", "over_the_free_gas_and_the_bare_film_eV": {"before the top": {"r²SCAN+rVV10": -0.29, "r²SCAN": -0.08, "rev-vdW-DF2": -0.19, "PBE0-D3(BJ)": -0.24}, "top": {"r²SCAN+rVV10": 2.03, "r²SCAN": 2.24, "rev-vdW-DF2": 1.98, "PBE0-D3(BJ)": 2.11}, "products": {"r²SCAN+rVV10": -0.66, "r²SCAN": -0.69, "rev-vdW-DF2": -0.6, "PBE0-D3(BJ)": -0.6}}, "barrier_eV": {"r²SCAN+rVV10": 2.31, "r²SCAN": 2.32, "rev-vdW-DF2": 2.17, "PBE0-D3(BJ)": 2.35}, "r²SCAN+rVV10": {"zero-point_energies_to_add_eV": {"before the top": 0.07, "top": -0.06, "products": -0.01}, "top's_imaginary_wavenumber_with_the_rest_of_the_film_held_per_cm": 1382, "bare_film": {"M's_neighbours_Å": "O 1.62, O 1.63, O 1.63, C 1.83", "X's_neighbours_Å": "H 1.09, H 1.09, H 1.10, Si 1.83", "angles_at_X_from_M_degrees": [108, 112, 113], "distances_Å": {"M–X": 1.83}, "Bader_charges": {"M": 3.15, "X": -0.74}, "gap_at_Γ_eV": {"r²SCAN+rVV10": 6.16, "PBE0-D3(BJ)": 7.95}}, "before the top": {"distances_Å": {"M–X": 1.83, "M–Y": 3.55, "Y–H": 1.02, "X–H": 4.24}, "Bader_charges": {"M": 3.15, "X": -0.79, "Y": -1.2, "H": 0.4}, "Y's_neighbours_Å": "H 1.02, H 1.02, H 1.02", "gap_at_Γ_eV": {"r²SCAN+rVV10": 5.03, "PBE0-D3(BJ)": 6.83}}, "top": {"distances_Å": {"M–X": 2.3, "M–Y": 1.86, "Y–H": 1.27, "X–H": 1.41}, "Bader_charges": {"M": 3.18, "X": -0.6, "Y": -1.49, "H": 0.42}, "gap_at_Γ_eV": {"r²SCAN+rVV10": 4.72, "PBE0-D3(BJ)": 6.34}}, "products": {"distances_Å": {"M–Y": 1.69}, "Bader_charges": {"M": 3.23, "Y": -1.62}, "Y's_neighbours_Å": "H 1.01, H 1.01, Si 1.69", "gap_at_Γ_eV": {"r²SCAN+rVV10": 5.23, "PBE0-D3(BJ)": 7.04}}, "atoms_about_M_at_the_top_Å": "Si(M) 0.00 0.00 0.00; O -1.18 0.67 -0.90; O -0.77 -1.17 0.88; O 0.94 -1.03 -0.92; N(Y) 1.29 1.34 -0.10; H(H) 0.65 1.51 0.98; C(X) -0.25 1.10 2.00; H 2.25 1.00 -0.01; H 1.22 1.92 -0.94; H -1.34 1.02 1.96; H 0.14 0.38 2.72; H -0.03 2.11 2.40; H -0.92 3.15 0.47; H 2.63 2.23 2.30; H 0.45 4.15 -0.04", "rates": {"25 °C": {"log10_prefactor_per_s": 13.9, "log10_rate_once_there_per_s": -25.2, "log10_rate_at_1_bar_per_s": -28.1, "its_range_over_the_methods": [-31.7, -27.3], "free_energy_of_reaction_eV": -0.65}, "400 °C": {"log10_prefactor_per_s": 12.6, "log10_rate_once_there_per_s": -4.7, "log10_rate_at_1_bar_per_s": -9.6, "its_range_over_the_methods": [-11.2, -9.2], "free_energy_of_reaction_eV": -0.63}, "900 °C": {"log10_prefactor_per_s": 12.2, "log10_rate_once_there_per_s": 2.2, "log10_rate_at_1_bar_per_s": -3.0, "its_range_over_the_methods": [-3.9, -2.8], "free_energy_of_reaction_eV": -0.59}}}}, {"cell": 2, "atoms_M_and_X": [25, 33], "chosen_for": "being typical", "outcome": "The path has one saddle.", "over_the_free_gas_and_the_bare_film_eV": {"before the top": {"r²SCAN+rVV10": -0.41, "r²SCAN": -0.23, "rev-vdW-DF2": -0.36, "PBE0-D3(BJ)": -0.39}, "top": {"r²SCAN+rVV10": 2.18, "r²SCAN": 2.39, "rev-vdW-DF2": 2.11, "PBE0-D3(BJ)": 2.27}, "products": {"r²SCAN+rVV10": -0.68, "r²SCAN": -0.71, "rev-vdW-DF2": -0.62, "PBE0-D3(BJ)": -0.62}}, "barrier_eV": {"r²SCAN+rVV10": 2.58, "r²SCAN": 2.62, "rev-vdW-DF2": 2.48, "PBE0-D3(BJ)": 2.65}, "r²SCAN+rVV10": {"zero-point_energies_to_add_eV": {"before the top": 0.05, "top": -0.05, "products": -0.01}, "top's_imaginary_wavenumber_with_the_rest_of_the_film_held_per_cm": 1340, "bare_film": {"M's_neighbours_Å": "O 1.62, O 1.63, O 1.63, C 1.83", "X's_neighbours_Å": "H 1.09, H 1.09, H 1.09, Si 1.83", "angles_at_X_from_M_degrees": [109, 111, 112], "distances_Å": {"M–X": 1.83}, "Bader_charges": {"M": 3.16, "X": -0.74}, "gap_at_Γ_eV": {"r²SCAN+rVV10": 6.16, "PBE0-D3(BJ)": 7.95}}, "before the top": {"distances_Å": {"M–X": 1.83, "M–Y": 3.94, "Y–H": 1.02, "X–H": 3.84}, "Bader_charges": {"M": 3.16, "X": -0.83, "Y": -1.18, "H": 0.38}, "Y's_neighbours_Å": "H 1.02, H 1.02, H 1.02", "gap_at_Γ_eV": {"r²SCAN+rVV10": 4.87, "PBE0-D3(BJ)": 6.71}}, "top": {"distances_Å": {"M–X": 2.33, "M–Y": 1.85, "Y–H": 1.23, "X–H": 1.46}, "Bader_charges": {"M": 3.17, "X": -0.52, "Y": -1.48, "H": 0.45}, "gap_at_Γ_eV": {"r²SCAN+rVV10": 4.6, "PBE0-D3(BJ)": 6.19}}, "products": {"distances_Å": {"M–Y": 1.69}, "Bader_charges": {"M": 3.23, "Y": -1.62}, "Y's_neighbours_Å": "H 1.01, H 1.01, Si 1.69", "gap_at_Γ_eV": {"r²SCAN+rVV10": 5.36, "PBE0-D3(BJ)": 7.17}}, "atoms_about_M_at_the_top_Å": "Si(M) 0.00 0.00 0.00; O 0.61 0.17 1.50; O -1.45 0.78 0.03; O 0.82 1.02 -1.06; N(Y) 0.98 -1.47 -0.56; H(H) -0.02 -1.94 -0.01; C(X) -1.41 -1.80 0.42; H 1.94 -1.49 -0.23; H 0.95 -1.66 -1.56; H -1.76 -1.41 1.38; H -2.20 -1.67 -0.31; H -1.30 -2.89 0.57; H 0.73 -2.81 2.38; H -1.95 -2.46 -2.23; H 3.21 -2.20 -1.78; H -0.63 -3.63 -2.41", "rates": {"25 °C": {"log10_prefactor_per_s": 13.0, "log10_rate_once_there_per_s": -30.6, "log10_rate_at_1_bar_per_s": -30.9, "its_range_over_the_methods": [-34.3, -29.7], "free_energy_of_reaction_eV": -0.67}, "400 °C": {"log10_prefactor_per_s": 11.8, "log10_rate_once_there_per_s": -7.5, "log10_rate_at_1_bar_per_s": -10.7, "its_range_over_the_methods": [-12.3, -10.2], "free_energy_of_reaction_eV": -0.65}, "900 °C": {"log10_prefactor_per_s": 11.4, "log10_rate_once_there_per_s": 0.3, "log10_rate_at_1_bar_per_s": -3.6, "its_range_over_the_methods": [-4.5, -3.3], "free_energy_of_reaction_eV": -0.62}}}}, {"cell": 2, "atoms_M_and_X": [26, 32], "chosen_for": "low products", "outcome": "The path has one saddle.", "over_the_free_gas_and_the_bare_film_eV": {"before the top": {"r²SCAN+rVV10": -0.03, "r²SCAN": 0.2, "rev-vdW-DF2": -0.03, "PBE0-D3(BJ)": 0.02}, "top": {"r²SCAN+rVV10": 1.99, "r²SCAN": 2.23, "rev-vdW-DF2": 1.95, "PBE0-D3(BJ)": 2.11}, "products": {"r²SCAN+rVV10": -0.86, "r²SCAN": -0.89, "rev-vdW-DF2": -0.8, "PBE0-D3(BJ)": -0.79}}, "barrier_eV": {"r²SCAN+rVV10": 2.03, "r²SCAN": 2.03, "rev-vdW-DF2": 1.98, "PBE0-D3(BJ)": 2.09}, "r²SCAN+rVV10": {"zero-point_energies_to_add_eV": {"before the top": 0.14, "top": -0.07, "products": -0.01}, "top's_imaginary_wavenumber_with_the_rest_of_the_film_held_per_cm": 1399, "bare_film": {"M's_neighbours_Å": "O 1.62, O 1.63, O 1.64, C 1.83", "X's_neighbours_Å": "H 1.09, H 1.09, H 1.09, Si 1.83", "angles_at_X_from_M_degrees": [109, 112, 113], "distances_Å": {"M–X": 1.83}, "Bader_charges": {"M": 3.15, "X": -0.79}, "gap_at_Γ_eV": {"r²SCAN+rVV10": 6.16, "PBE0-D3(BJ)": 7.95}}, "before the top": {"distances_Å": {"M–X": 1.88, "M–Y": 2.06, "Y–H": 1.02, "X–H": 2.83}, "Bader_charges": {"M": 3.15, "X": -0.69, "Y": -1.32, "H": 0.46}, "Y's_neighbours_Å": "H 1.02, H 1.02, H 1.02, Si 2.06", "gap_at_Γ_eV": {"r²SCAN+rVV10": 5.27, "PBE0-D3(BJ)": 7.02}}, "top": {"distances_Å": {"M–X": 2.38, "M–Y": 1.85, "Y–H": 1.28, "X–H": 1.41}, "Bader_charges": {"M": 3.17, "X": -0.49, "Y": -1.51, "H": 0.42}, "gap_at_Γ_eV": {"r²SCAN+rVV10": 4.41, "PBE0-D3(BJ)": 6.0}}, "products": {"distances_Å": {"M–Y": 1.69}, "Bader_charges": {"M": 3.23, "Y": -1.64}, "Y's_neighbours_Å": "H 1.01, H 1.02, Si 1.69", "gap_at_Γ_eV": {"r²SCAN+rVV10": 5.1, "PBE0-D3(BJ)": 6.89}}, "atoms_about_M_at_the_top_Å": "Si(M) 0.00 0.00 0.00; O -1.04 -1.26 0.05; O -0.79 1.40 -0.31; O 0.64 -0.27 -1.51; N(Y) 0.11 0.27 1.83; H(H) 1.25 -0.17 1.45; C(X) 2.27 -0.51 0.54; H -0.57 -0.23 2.39; H 0.16 1.23 2.14; H 2.70 0.15 -0.22; H 2.31 -1.54 0.18; H 2.93 -0.43 1.41; O 2.24 2.55 1.76; H 2.29 -2.10 2.63", "rates": {"25 °C": {"log10_prefactor_per_s": 16.4, "log10_rate_once_there_per_s": -17.9, "log10_rate_at_1_bar_per_s": -27.3, "its_range_over_the_methods": [-31.3, -26.6], "free_energy_of_reaction_eV": -0.85}, "400 °C": {"log10_prefactor_per_s": 14.7, "log10_rate_once_there_per_s": -0.4, "log10_rate_at_1_bar_per_s": -9.2, "its_range_over_the_methods": [-10.9, -8.9], "free_energy_of_reaction_eV": -0.82}, "900 °C": {"log10_prefactor_per_s": 14.3, "log10_rate_once_there_per_s": 5.6, "log10_rate_at_1_bar_per_s": -2.8, "its_range_over_the_methods": [-3.8, -2.6], "free_energy_of_reaction_eV": -0.78}}}}, {"cell": 3, "atoms_M_and_X": [4, 34], "chosen_for": "a low top", "outcome": "The path has one saddle.", "over_the_free_gas_and_the_bare_film_eV": {"before the top": {"r²SCAN+rVV10": -0.07, "r²SCAN": 0.17, "rev-vdW-DF2": -0.04, "PBE0-D3(BJ)": 0.01}, "top": {"r²SCAN+rVV10": 1.83, "r²SCAN": 2.04, "rev-vdW-DF2": 1.88, "PBE0-D3(BJ)": 1.89}, "products": {"r²SCAN+rVV10": -0.75, "r²SCAN": -0.79, "rev-vdW-DF2": -0.66, "PBE0-D3(BJ)": -0.7}}, "barrier_eV": {"r²SCAN+rVV10": 1.9, "r²SCAN": 1.87, "rev-vdW-DF2": 1.91, "PBE0-D3(BJ)": 1.88}, "r²SCAN+rVV10": {"zero-point_energies_to_add_eV": {"before the top": 0.08, "top": -0.04, "products": -0.01}, "top's_imaginary_wavenumber_with_the_rest_of_the_film_held_per_cm": 1258, "bare_film": {"M's_neighbours_Å": "O 1.62, O 1.64, O 1.64, C 1.84", "X's_neighbours_Å": "H 1.09, H 1.09, H 1.10, Si 1.84", "angles_at_X_from_M_degrees": [107, 113, 114], "distances_Å": {"M–X": 1.84}, "Bader_charges": {"M": 3.15, "X": -0.79}, "gap_at_Γ_eV": {"r²SCAN+rVV10": 6.27, "PBE0-D3(BJ)": 8.08}}, "before the top": {"distances_Å": {"M–X": 1.83, "M–Y": 3.28, "Y–H": 1.02, "X–H": 4.12}, "Bader_charges": {"M": 3.15, "X": -0.8, "Y": -1.21, "H": 0.41}, "Y's_neighbours_Å": "H 1.02, H 1.02, H 1.02", "gap_at_Γ_eV": {"r²SCAN+rVV10": 4.68, "PBE0-D3(BJ)": 6.52}}, "top": {"distances_Å": {"M–X": 2.29, "M–Y": 1.82, "Y–H": 1.21, "X–H": 1.48}, "Bader_charges": {"M": 3.19, "X": -0.52, "Y": -1.52, "H": 0.45}, "gap_at_Γ_eV": {"r²SCAN+rVV10": 4.24, "PBE0-D3(BJ)": 5.89}}, "products": {"distances_Å": {"M–Y": 1.68}, "Bader_charges": {"M": 3.23, "Y": -1.64}, "Y's_neighbours_Å": "H 1.01, H 1.01, Si 1.68", "gap_at_Γ_eV": {"r²SCAN+rVV10": 5.08, "PBE0-D3(BJ)": 6.91}}, "atoms_about_M_at_the_top_Å": "Si(M) 0.00 0.00 0.00; O -0.22 1.21 1.06; O -0.90 -1.33 -0.33; O 1.17 -0.81 0.93; N(Y) 1.03 0.68 -1.34; H(H) -0.08 1.15 -1.49; C(X) -1.55 1.11 -1.27; H 1.86 1.21 -1.09; H 1.24 0.09 -2.15; H -2.30 0.92 -0.50; H -1.90 0.64 -2.20; H -1.54 2.20 -1.41; H 0.79 3.36 0.13; O 3.47 -0.54 -2.22; H -3.50 2.94 -1.26", "rates": {"25 °C": {"log10_prefactor_per_s": 14.3, "log10_rate_once_there_per_s": -17.8, "log10_rate_at_1_bar_per_s": -24.9, "its_range_over_the_methods": [-28.4, -24.9], "free_energy_of_reaction_eV": -0.74}, "400 °C": {"log10_prefactor_per_s": 13.1, "log10_rate_once_there_per_s": -1.1, "log10_rate_at_1_bar_per_s": -8.1, "its_range_over_the_methods": [-9.6, -8.1], "free_energy_of_reaction_eV": -0.71}, "900 °C": {"log10_prefactor_per_s": 12.7, "log10_rate_once_there_per_s": 4.6, "log10_rate_at_1_bar_per_s": -2.1, "its_range_over_the_methods": [-3.0, -2.1], "free_energy_of_reaction_eV": -0.66}}}}], "run_times": ["r²SCAN+rVV10 relaxation of the film alone, in VASP, 3 runs (125 atoms): 247 to 296 s each on 16 vCPUs (AMD EPYC, Intel Xeon).", "a search for the reaction's paths with the learned potential PET-MAD and D3(BJ), 3 runs (129 atoms): 3,217 to 4,432 s each on 8 vCPUs (AMD EPYC).", "r²SCAN+rVV10 search for the saddle and its two sides, in VASP, with the learned potential PET-MAD choosing the steps, 6 runs (129 atoms): 1,786 to 3,642 s each on 16 vCPUs (AMD EPYC, Intel Xeon).", "r²SCAN+rVV10 relaxation of the products, in VASP, with the learned potential PET-MAD choosing the steps, 12 runs (124 atoms): 155 to 482 s each on 16 vCPUs (AMD EPYC, Intel Xeon).", "single points in r²SCAN+rVV10, then rev-vdW-DF2, then r²SCAN, then PBE0-D3(BJ), in VASP, 23 runs (4 to 129 atoms): 165 to 1,884 s each on 16 vCPUs (AMD EPYC, Intel Xeon).", "r²SCAN+rVV10 vibrations of the reacting atoms, by finite differences, in VASP, 24 runs (124 to 129 atoms): 846 to 3,715 s each on 16 vCPUs (AMD EPYC, Intel Xeon).", "r²SCAN+rVV10 single points with no spin, opposed spins and as a triplet, in VASP, 12 runs (124 to 129 atoms): 431 to 2,535 s each on 16 vCPUs (AMD EPYC, Intel Xeon).", "r²SCAN+rVV10 relaxation of the film once the gas is taken out, in VASP, with the learned potential PET-MAD choosing the steps, 6 runs (125 atoms): 263 to 716 s each on 16 vCPUs (AMD EPYC, Intel Xeon).", "r²SCAN+rVV10 relaxation and vibrations of the free gas, in VASP, 2 runs (4 to 5 atoms): 632 to 650 s each on 16 vCPUs (Intel Xeon)."]}